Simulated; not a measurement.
{"formula": "TiMoC2", "space_group": "R-3m", "property": "relaxed structure and formation energy", "method": {"name": "r²SCAN", "program": "dft", "known_error": "On alloys and other crystals with few anions or none in our tests, it missed measured formation enthalpies by 0.05 eV per atom and volumes by 1.5% on average. Its competing phases and elements may have used one too. Put on one zero, their energies agreed within 0.13 meV per atom in nine of ten, but about one magnetic run in fifty ended in another state."}, "notes": ["A learned potential took the relaxation's first steps, and DFT finished it. No distortion of lower symmetry was looked for, except any that an order of spins or orbitals brings, so the crystal may be unstable against one.", "The hull is built from a list of measured and predicted phases of these elements, in the same method. Most of those were relaxed by a learned potential and then loosely by DFT, which in a few left the potential's cell as it was.", "In our tests the cohesive energies of 22 transition metals missed by 0.4 eV per atom on average, and a compound carries its elements' errors in proportion.", "The states at the Fermi level are averaged over about 0.1 eV.", "The formation energy is relative to ω-Ti (lower in r²SCAN than its usual form), bcc Mo and graphite.", "The relaxed crystal is itself among the listed phases, one from the Materials Project."], "structure": {"cell": {"a": 3.052, "c": 15.125}, "sites": [["Ti", "3a", 0, 0, 0], ["Mo", "3b", 0, 0, 0.5], ["C", "6c", 0, 0, 0.2511]], "relaxed_in": "r²SCAN", "before_relaxation": {"source": "a calculated one from the Materials Project", "space_group": "R-3m", "cell": {"a": 3.064, "c": 15.17}, "sites": [["Ti", "3a", 0, 0, 0], ["Mo", "3b", 0, 0, 0.5], ["C", "6c", 0, 0, 0.2515]]}}, "values": {"formation_energy_eV_per_atom": -0.52, "energy_above_hull_meV_per_atom": 109, "cohesive_energy_eV_per_atom": 6.91, "band_gap_eV": 0.0, "states_at_fermi_level_per_eV_per_atom": 0.31, "unenhanced_sommerfeld_coefficient_mJ_per_K2_per_mol_of_atoms": 0.74, "density_g_per_cm3": 6.85, "volume_Å3_per_atom": 10.17, "magnetic_order": "none", "dimensions_of_bonding": 3, "is_polar": false, "nearest_neighbours_Å": {"Ti–C": 2.16, "Mo–C": 2.18}, "neighbours": {"Ti": "6 C at 2.16 Å, 6 Ti at 3.05 Å and 6 Mo at 3.08 Å [TiC₆ octahedron]", "Mo": "6 C at 2.18 Å, 6 Mo at 3.05 Å and 6 Ti at 3.08 Å [MoC₆ octahedron]", "C": "3 Ti at 2.16 Å and 3 Mo at 2.18 Å"}, "lowest_mixture_of_other_formulas": [{"formula": "TiMo2C3", "space_group": "P6_3/mmc", "share_of_atoms": 0.5, "formation_energy_eV_per_atom": -0.487, "structure_is_from": "our own calculations"}, {"formula": "Ti2MoC3", "space_group": "P6_3/mmc", "share_of_atoms": 0.5, "formation_energy_eV_per_atom": -0.761, "structure_is_from": "our own calculations"}], "energy_above_that_mixture_meV_per_atom": 104}, "notes_on_the_results": {"notes": ["Through its 6 C, Ti shares edges with 6 Ti and 6 Mo, and corners with 6 Mo. Through its 6 C, Mo shares edges with 6 Ti and 6 Mo, and corners with 6 Ti.", "The crystal lies 109 meV per atom above another structure of this formula, one from our own calculations in space group P6_3/mmc. That structure has a formation energy of −0.629 eV per atom and 10.1 Å³ per atom, and is listed with 8 atoms in its primitive cell. On its own mesh of k-points, that structure's gap is zero in r²SCAN.", "No lower state came from starting with parallel or opposed spins."]}, "run_times": {"relaxation_and_ground_state": ["The learned potential PET-MAD, first guess at the structure, which DFT may not use (4 atoms): 9 s on 4 vCPUs (Intel Xeon).", "r²SCAN single point, 8 runs: from 3 s (4 atoms, 256 k-points, spin-polarised) to 20 s (8 atoms, 432 k-points, spin-polarised, light settings) on 4 vCPUs, summing to 70 s.", "r²SCAN relaxation, 2 runs (4 atoms): 12 s (864 k-points, 6 steps) and 24 s (5,324 k-points, 5 steps) on 4 vCPUs (Intel Xeon).", "r²SCAN single point with band energies (4 atoms, 1,323 k-points, bands at 522 k-points): 12 s on 4 vCPUs (Intel Xeon).", "Together these used 8.5 vCPU-minutes."]}}